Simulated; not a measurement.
{"film": "amorphous Ga–Zn oxide (Ga:Zn = 1:1)", "defect": "one added F", "series": "Added F atoms in amorphous Ga–Zn oxide (Ga:Zn = 1:1), from site to site", "method": "Plane-wave PAW DFT in our DFT code, at the one k-point (¼, ¼, ¼) and at the film's own fixed lattice. r²SCAN found the structures, with the middle of a smooth cutoff at 330 eV in the searches and then at 540 eV. HSE06, DD-PBE0 and HISS are single points at those structures, at 510 eV. DD-PBE0 has 1/ε∞ = 0.306 of exact exchange, by the film's calculated ε∞, and HISS is a double range-separated hybrid. An even number of electrons was relaxed without spin, and then tested for a lower magnetic state in r²SCAN, but not in the hybrids. \"HSE06, relaxed\" is no single point, but has each structure converged again in HSE06. At each charge DFT relaxed starting structures about the site. Where a first round of those gave a form of the wanted sort, with an even number of electrons, a learned potential proposed more. The lowest form of that sort was taken, which needn't be the lowest in the cell. Where hops were searched, it then settled, step by step, into any lower minimum that it reaches with its charge kept, either over less than 0.2 eV or, if that minimum is no hop away, by a way no higher than its lowest hop. The film wasn't annealed about it. Only the ion F⁻ was searched, between the film's atoms or in the place of an O that it pushes out. The first starts lay within about 3.5 Å of the chosen O, and were followed wherever they relaxed to. A formation energy has the Fermi level at the same method's conduction edge, counts F from ½F₂ at rest, and has Kumagai and Oba's correction for a charge's images. The edges are from a 2×2×2 mesh through Γ. Electrons that spread over more than a quarter of the atoms are the band's, and give no value. Atoms' charges and spins, lengths and harmonic wavenumbers are r²SCAN's, the last with all but the defect's own atoms held. A free energy adds the ideal gases, those atoms' modes and an O₂'s spin states, less the chosen O's three modes for each O of the film that those atoms include or replace, and no other change in the film's vibrations or edges. To see whether the glass itself had relaxed, each of r²SCAN's forms was undone and relaxed, which can miss a gain. A form one hop away wasn't, and may include one. It's the end of a hop that was recorded, and others may end lower. In, Ga and Zn count as bonded to O, F or N within 2.65, 2.35 and 2.5 Å, and to Cl within 0.35 more. Two anions are bonded within 2.1 Å, or 2.3 with Cl. A metal's count of O leaves out an added O₂. Its bond to O is broken or made if it passes that length by 0.15 Å on both sides. Coordinates are in Å from the middle of the defect's anions, or from the O that has most of a lone hole, as are a form's distances to the chosen site and to other forms. The film's change leaves out any atom that is added or taken out, with its bonds.", "film's_making": "The film is modelled by 8 cubic, periodic and stoichiometric cells of 162 atoms, with no surface and no hydrogen of their own. A learned potential cooled each from a melt, at 10 K/ps from 1,900 to 700 K, at no pressure. r²SCAN relaxed the cells to zero pressure, though a cube keeps a shear stress of about 1 GPa, and aged them: it put a vacancy (neutral, and +2) or a proton at each O, or a hydride beside each metal atom, relaxed, undid that and relaxed again, and kept any form that was over 0.04 eV lower with no O–O or metal–metal bond. A wider search can still find lower ones. A sputtered or ALD film isn't made so, and its structure may differ.", "known_errors": "At 30 sites of ten such defects in three compositions, r²SCAN's search was repeated with up to twice the starts and other random shakes. Of their 55 forms, 51 kept their energy within 0.05 eV. The other four differed by 0.3 to 0.5 eV (20 to 35% of r²SCAN's mean gap), two each way, so a search can miss a lower form. In cells four times as large, relaxed again in r²SCAN at the lower cutoff and with no new search, 55 formation energies moved by 0.13 eV, and 39 levels by 0.12 (root mean squares; both about 9% of that gap). Those of charged added O, of two holes and of two trapped electrons moved by up to 0.5. At the same structures, 16 r²SCAN levels differed in VASP by 0.04 eV, and 47 formation energies by 0.08 (root mean squares; 3 and 6% of that gap).", "lab_check": "No energy or level of this defect in an amorphous film was compared with a measurement, so those and their trends with composition are unchecked. In crystals, the enthalpies of making ZnF₂ and GaF₃ from their metals' oxides and F₂, with O₂ given off, were compared with measured ones, at 298 K and with r²SCAN's harmonic modes. HSE06's were 2.5% off (0.05 eV for each F; a root mean square), within our bar of 0.2 eV, r²SCAN's and DD-PBE0's 3%, and HISS's 6%. HSE06's gap of amorphous InGaZnO₄ is 21% under measured ones, and DD-PBE0's and HISS's are 8 to 9% over.", "cell": {"atoms": "Ga36 Zn36 O90", "side_Å": 12.61, "film's_density_g/cm³": 5.17}, "site": "cell 1, site 138, an O that was chosen at random, apart from its cell's others", "cell's_gap_eV": {"r²SCAN": 1.7, "HSE06": 2.92, "DD-PBE0": 4.19, "HISS": 3.87, "HSE06, relaxed": 2.95}, "calculated_static_permittivity_in_the_correction": 10.8, "charges": [{"charge": "−1", "starting_structures": "45", "it_is": "a fluoride ion", "its_anions": [{"atom": "F", "its_metals_(and_how_many_O_each_has)": "Zn at 1.95 Å (3 O), Zn at 1.97 Å (3 O), Zn at 2.43 Å (4 O)", "Bader_charge_e": -0.79}], "from_the_chosen_site_Å": 4.03, "film's_change": {"furthest_move": "O by 1.47 Å", "move_over_0.5_Å": "7 O, 5 Zn and 1 Ga", "bonds_broken": "1 Ga–O and 5 Zn–O", "bonds_made": "1 Ga–O and 4 Zn–O"}, "atoms_within_3.5_Å_xyz": "F 0.00 0.00 0.00; Zn -0.96 -0.14 1.69; Zn 1.79 0.75 -0.32; Zn 0.07 -1.56 -1.87; O 1.85 -0.82 -1.58; O -1.65 1.74 1.20; O -1.89 -1.31 -1.47; O -1.81 -1.86 1.39; O 2.90 0.07 1.12; O 0.28 -0.57 3.13; O 1.71 2.50 -1.05; Ga -2.07 2.42 -0.57; O -2.04 1.60 -2.24; Ga -2.91 -1.89 -0.07", "its_own_atoms'_wavenumbers_cm⁻¹": [467, 258, 143], "formation_energy_eV": {"r²SCAN": -3.55, "HSE06": -3.74, "DD-PBE0": -4.44, "HISS": -4.68, "HSE06, relaxed": -3.75}, "of_which_the_images'_correction_in_r²SCAN_eV": 0.13, "to_add_for_a_free_energy_eV": {"against": "1 bar of F₂"}}], "note_on_the_runs": "A run of rough relaxations has up to four, with the time of all and the steps of the longest.", "run_times": ["rough r²SCAN relaxations of a search, in our DFT code, 15 runs (162 to 163 atoms): 52 to 1,125 s each on 4 vCPUs (AMD EPYC, Intel Xeon).", "relaxations with a learned potential, and not DFT (163 atoms): 6 s on one shared H100.", "r²SCAN relaxation and single point, in our DFT code, 2 runs (162 to 163 atoms): 249 to 361 s each on 8 vCPUs (Intel Xeon).", "single points in HSE06, DD-PBE0, HISS, with the search for lower states, in our DFT code, 2 runs (162 to 163 atoms): 39 to 41 s each on one H100.", "HSE06 relaxation and single point, in our DFT code, 2 runs (162 to 163 atoms): 25 to 27 s each on one H100.", "r²SCAN force constants by finite differences, in our DFT code, 2 runs (162 to 163 atoms): 166 to 288 s each on 8 vCPUs (AMD EPYC, Intel Xeon).", "the molecule F₂ in each method, with its modes, in our DFT code (2 atoms): 326 s on 8 vCPUs (Intel Xeon).", "single points in r²SCAN, HSE06, DD-PBE0, HISS, with the search for lower states, in our DFT code (162 atoms): 133 s on one H100.", "single points in HSE06, with the search for lower states, in our DFT code (162 atoms): 36 s on one H100."]}